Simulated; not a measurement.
{"formula": "Ag2InSnS4", "space_group": "Pmn2_1", "property": "Mössbauer parameters", "of": {"nucleus": "119Sn"}, "method": {"name": "r²SCAN+rVV10", "program": "dft", "known_error": "In our tests its isomer shifts missed 27 measured ones by 0.12 mm/s on average, and its splittings were typically a quarter off, and too large for tin(II)."}, "notes": ["The parameters are for atoms at rest. Velocities are for the γ ray of 23.87 keV. The splitting has the sign of eQVzz, for the excited level's tabulated quadrupole moment Q of −132 mb (Stone, IAEA, INDC(NDS)-0833, 2021).", "The isomer shift is against CaSnO₃ or SnO₂, from the density at the nucleus by a straight line that is fitted to the measured shifts of 27 sites. How well it ranks similar crystals hasn't been tested.", "Spin–orbit coupling is left out, which can move the gradients at and beside In and Sn. In our tests it moved some heavy elements' by next to nothing, and Bi's in Bi₂Se₃ by over half."], "structure": {"cell": {"a": 8.763, "b": 6.887, "c": 6.528}, "sites": [["Ag", "4b", 0.2525, 0.1882, 0], ["In", "2a", 0, 0.662, 0.0014], ["Sn", "2a", 0, 0.3043, 0.5149], ["S", "2a", 0, 0.3224, 0.1294], ["S", "2a", 0, 0.6552, 0.6175], ["S", "4b", 0.236, 0.8284, 0.1103]], "relaxed_in": "r²SCAN+rVV10", "starting_structure": "a calculated one from the Alexandria database"}, "values": {"sites": {"Sn": {"isomer_shift_mm_per_s": 2.44, "quadrupole_splitting_mm_per_s": -0.19, "Vzz_1e21_V_per_m2": 2.27, "asymmetry": 0.09, "Vzz_axis": "at 52° to its shortest bond (to S)"}}}, "ground_state": {"method": "r²SCAN+rVV10", "program": "dft", "energy_above_hull_meV_per_atom": 124, "magnetic_order": "none"}, "notes_on_the_results": {"notes": ["By Löwdin's projections, Sn's valence shell holds 1.49 s and 1.84 p electrons, of which the p orbital along the axis of Vzz holds 0.59 electrons, and the two across it 0.63 each on average. These counts move charge from anions to cations, so they compare only between sites with like neighbours, and to about 0.03 electron. In our tests an imbalance of under 0.2 electron followed the gradient poorly. In a few test crystals an s electron was worth about +3.6 mm/s of shift, and a p electron −0.4."]}, "run_times": {"this_property": ["r²SCAN+rVV10 single point with electric field gradients, 2 runs (16 atoms): 25 s (240 k-points) and 46 s (480 k-points) on 16 vCPUs (AMD EPYC).", "r²SCAN+rVV10 single point (16 atoms, 240 k-points): 37 s on 16 vCPUs (AMD EPYC).", "Together these used 29 vCPU-minutes."]}}